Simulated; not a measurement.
{"formula": "AgRuF5", "space_group": "C2/c", "property": "refractive index and optical absorption", "method": {"name": "r²SCAN by independent particles, moved to HSE06's gap, without excitons, local fields, phonons or spin–orbit coupling", "program": "dft", "known_error": "We have no test on magnets, and in our tests on 54 other crystals with direct gaps over 1.2 eV, it missed the refractive index measured below the gap by 3% on average."}, "notes": ["The onsets share the error of HSE06's gap. In our one test on a magnet of a 4d or 5d metal HSE06's gap was about 2 eV wider than the measured one, and in 44 magnetic insulators of 3d metals it missed by 0.7 eV on average.", "Coordinates of k are in the reciprocal axes of the conventional cell.", "The remaining notes are on the crystal's structure and ground state.", "r²SCAN can choose the wrong magnetic order, or give one to a crystal that really has none."], "caution": "Some of these results are doubtful; see the notes after them.", "structure": {"cell": {"a": 9.015, "b": 6.755, "c": 7.583, "beta": 111.43}, "sites": [["Ag", "4e", 0, 0.4711, 0.25], ["Ru", "4a", 0, 0, 0], ["F", "4e", 0, 0.0874, 0.25], ["F", "8f", 0.0519, 0.2776, 0.9847], ["F", "8f", 0.2158, 0.0645, 0.6117]], "relaxed_in": "r²SCAN", "starting_structure": "a calculated one from the Alexandria database"}, "values": {"refractive_index_at_long_wavelengths": 1.84, "electronic_permittivity": 3.39, "refractive_index_at_589_nm": 1.97, "refractive_index_at_589_nm_by_polarisation": {"along b": 1.9, "at 11° from c": 1.92, "at 33° from a": 2.09}, "birefringence_at_long_wavelengths": 0.146, "birefringence_at_589_nm": 0.191, "abbe_number": null, "onset_of_direct_absorption_at_1_per_μm_eV": 2.38, "onset_above_band_gap_eV": 0.11, "onset_of_direct_absorption_at_10_per_μm_eV": 3.0, "direct_absorption_at_589_nm_per_μm": 0, "efficiency_of_an_ideal_solar_cell_0.5_μm_thick_by_direct_absorption_percent": 10.5}, "ground_state": {"method": "r²SCAN", "program": "dft", "energy_above_hull_meV_per_atom": 15, "magnetic_order": "antiferromagnetic"}, "notes_on_the_results": {"notes": ["Every transition is moved up by 1.56 eV, which makes the least direct gap 2.31 eV, as in HSE06. The band gap in HSE06 is 2.27 eV, and without phonons nothing is absorbed between the two.", "The transition across r²SCAN's least direct gap, at the zone-boundary point k = (0, 0, 0.5), is forbidden or nearly so: its Kane energy 2|p|²/m is under 0.01 eV. No transition at that point up to 3.0 eV higher has a mean Kane energy of 1 eV.", "Some polarisation reaches 1 per μm at 2.34 eV, and at 2.65 eV all of them do, a spread of 0.31 eV. The first polarisation lies at 7° from c and the last at 9° from a, 67° apart. In between, the strongest absorption falls back to 0.13 per μm, at 2.58 eV.", "Up to 9 eV, the mean ε₂, smoothed, has peaks of 3.1 at 3.4 eV, 2.1 at 5.5 eV and 3.2 at 6.2 eV.", "The mean index rises by 0.1549 from 656 to 486 nm, for an Abbe number of 6.3, which doesn't count, since the crystal absorbs at or near those wavelengths.", "Sunlight (AM1.5G) offers 9.4 mA/cm² above the band gap of 2.27 eV, of which a film 500 nm thick on a mirror, with no reflection at its front, absorbs 5.8. With only the radiative loss of a perfect absorber with that gap, a film's efficiency would be 10.5%. That is as uncertain as the absorption near the edge.", "The shift exceeds the gap that it corrects, so the strength of the absorption near the edge is uncertain. Where that absorption is strong, the index is uncertain too, even at long wavelengths. In a magnet one shift for all transitions is crude, and those within an ion's own shell, which colour many such crystals, are missing.", "The remaining notes are on the crystal's structure and ground state.", "The crystal lies 15 meV per atom above another structure of this formula, one built by analogy with a form of AgGeF₅, in space group C2/c too but with its atoms arranged differently.", "Without a U, the gap in r²SCAN of a compound with moments on an open d shell can be several times too narrow.", "The ground state leaves out spin–orbit coupling, which is strong on Ru, and can change or remove the moments, and with them the order and any gap."]}, "run_times": {"this_property": ["HSE06 single point with band energies (14 atoms, 45 k-points, bands at 8 k-points, spin-polarised): 62 s on 16 vCPUs (AMD EPYC).", "r²SCAN single point with independent-particle optics, 2 runs (14 atoms, 192 k-points, spin-polarised): 50 s (1 k-point for the optics, 29 empty bands) and 20 min (56 empty bands) on 16 vCPUs (AMD EPYC).", "Together these used 5.9 vCPU-hours."]}}